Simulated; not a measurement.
{"property": "XPS core-level shifts at a defect", "host": "4H-SiC", "formula": "SiC", "space_group": "P6_3mc", "defect": "an interstitial N", "symbol": "N_i(+1)", "charge": 1, "series": ["Core-level shifts of N in 4H-SiC", "Core-level shifts of the host's atoms around an interstitial guest in 4H-SiC"], "method": "Every value is calculated by DFT, and not measured, in the plane-wave PAW program VASP 6.6.1. The cell has 160 sites, on a lattice from r²SCAN in our DFT code, with one mean-value k-point, a cutoff of 410 eV and the PAW files C, N and Si_GW. The start is the lowest state of this charge in an earlier search of many sites, shapes and spins, in r²SCAN and HSE06. Its relaxation is in the meta-GGA r²SCAN, as a closed shell. That state's bonds, charges and core levels are used to choose at most three atoms, within 5.5 Å of the defect. On that structure, r²SCAN, the screened hybrid HSE06 and the GGA PBEsol give each one's binding energy as the difference of two total energies (ΔSCF), without and with a whole core hole. Its electron leaves the cell, the valence electrons relax, and the atoms and the other core electrons are held. The hole has no spin, and there is no spin–orbit coupling. Such an energy holds a constant of the PAW file, so only its shift is given, from a reference in the same supercell. Our own code aligns each cell with the perfect one by its far atoms' core levels, and takes out the potential of a charged defect's images, as Kumagai and Oba's point charges (Phys. Rev. B 89, 195205) in the crystal's calculated static permittivity. Bader charges are from critic2, with the smooth valence density summed in the whole density's basins, so they can differ from all-electron ones. The warm-ups start from neutral atoms' density, which in a charged cell draws a harmless warning from VASP's mixer (BRMIX).", "definitions": "A positive shift is to a higher binding energy. It's that between two peaks of one sample, with one Fermi level, in the limit of few defects. A defect that moves the Fermi level also moves all the peaks together, which isn't counted. A charged defect's own potential is counted, with no screening by free carriers or by a nearby defect of the other sign. The initial-state part is from the Kohn–Sham core level in the ground state, and the screening part is the rest, which is negative where the electrons screen the hole better than at the reference. The final state is the one that an SCF with a closed shell reached, and there are no satellites, widths or intensities. Few atoms lie beside a dilute defect, so a shift doesn't show that its peak could be seen. A small v is a vacancy.", "lab_check": "This method missed its lab check, whose mark was a mean miss of 25%. On 36 shifts of a host's atom with one or two known bonds changed, r²SCAN's mean miss was 0.63 eV, or 56% of the measured shifts' mean size (59% in HSE06 and 52% in PBEsol). Of the 34 that were measured at 0.3 eV or more, it gave 33 the right sign and 1 almost no shift, but it gave the smaller shift of Si–H in silicon the wrong sign. All are lines of O, C, Si, Ge or As, so no metal's line was checked, and none was measured at a lone defect in a bulk crystal. They are of the same bond at a surface, at an interface or in a film, where its strain, screening and charge differ. Our shift was too large in 13 of the 14 where our defect was charged (mostly O–H), and too small in 15 of the 22 where it was neutral. On 6 shifts between two forms of a guest, mostly in heavily doped or implanted samples, r²SCAN's mean miss was 2.55 eV (89%), with every sign right. Most of that miss is from two shifts in SiO₂ between forms of opposite charge, which it made about 2.5 times too large.", "known_error": "In our tests in r²SCAN, a cell about twice as large moved 35 shifts at 16 charged defects by a mean 0.02 eV (1.5% of their mean size) and at most 0.08, and 12 shifts at 6 neutral ones by a mean 0.04 eV (6%) and at most 0.15, at a deep defect in silicon. A cutoff of 600 eV with harder PAW files for the light elements moved 20 shifts by a mean 0.01 eV (0.7%). Like atoms' core levels in the perfect cells differ by up to 0.04 eV, and mostly by under 0.01, so a shift of under 0.1 eV means little. Searching 61 defects again, with three times the random moves, found a lower state at 7 of their 183 stable charges (4%).", "notes": ["In our tests on a few gas molecules, the frozen core of this PAW file for Si made Si 2p shifts about 10% larger than all-electron ΔSCF's in PySCF with bonds to F or Cl, and about 20% with bonds to O."], "lines": [{"line": "N 1s", "atom": "N1", "which": "the defect's own N", "neighbours_in_r²SCAN": "1 C at 1.33 Å and 2 Si at 1.73 to 1.77 Å", "Bader_charge_in_r²SCAN_e": -1.96, "against": "the line of N_C(+1) in the same crystal", "note": "With the hole the lowest empty level lies only 0.18 eV in r²SCAN and 0.11 eV in PBEsol above the highest filled one, at this k-point. So some charge may have fallen towards that hole, or another final state may lie close by, and this shift is less sure.", "shift_eV": {"r²SCAN": -0.96, "HSE06": -0.89, "PBEsol": -0.95}, "agreement_between_methods": "The three methods agree on the sign. They span 0.07 eV, or 7% of their mean size.", "parts_in_r²SCAN_eV": {"initial_state": -1.21, "screening": 0.25}, "alignment_and_images_included_in_r²SCAN_eV": 0.04, "reference_sites_in_r²SCAN": [{"neighbours": "4 Si at 1.91 to 1.92 Å", "Bader_charge_e": -2.29}]}, {"line": "C 1s", "atom": "C2", "which": "the C whose bonds the defect changes most, or one of several such, which is on or near a site of its own, 1.3 Å from the nearest part of the defect", "neighbours_in_r²SCAN": "1 N at 1.33 Å and 2 Si at 1.83 Å", "Bader_charge_in_r²SCAN_e": -0.57, "against": "the line of C on the same kind of site in the perfect crystal", "no_value": {"r²SCAN": "With the core hole, the far atoms feel about half of the usual charge or less, by a rough test of ours. So unless a filled defect level is only polarised, the valence band may have given the defect much of an electron, leaving a hole spread over the cell, whose energy this cell can't give."}}, {"line": "Si 2p", "atom": "Si4", "which": "the Si whose bonds the defect changes most, or one of several such, which is on or near a site of its own, 1.8 Å from the nearest part of the defect", "neighbours_in_r²SCAN": "1 N at 1.77 Å and 3 C at 1.83 to 1.89 Å", "Bader_charge_in_r²SCAN_e": 2.81, "against": "the line of Si on the same kind of site in the perfect crystal", "shift_eV": {"r²SCAN": 0.91, "HSE06": 0.95, "PBEsol": 0.85}, "shift_from_the_mean_line_of_all_its_sites_eV": {"r²SCAN": 0.89, "HSE06": 0.93, "PBEsol": 0.83}, "agreement_between_methods": "The three methods agree on the sign. They span 0.10 eV, or 11% of their mean size.", "parts_in_r²SCAN_eV": {"initial_state": 0.86, "screening": 0.05}, "alignment_and_images_included_in_r²SCAN_eV": 0.37, "reference_sites_in_r²SCAN": [{"is_this_atom's": true, "share": 0.5, "neighbours": "4 C at 1.88 to 1.89 Å", "Bader_charge_e": 2.74, "shift_from_the_mean_eV": -0.02}, {"share": 0.5, "neighbours": "4 C at 1.89 to 1.90 Å", "Bader_charge_e": 2.73, "shift_from_the_mean_eV": 0.02}]}], "structure_in_r²SCAN": {"shape": "One N lies 0.70 Å from a 4-fold site of C, with 1 C at 1.33 Å and 2 Si at 1.73 to 1.77 Å. Of the host's other atoms, these have drawn apart: Si–C from 1.90 to 2.56 Å and C–Si from 1.88 to 2.52 Å. The site of C that holds C and N is of kind 1 of 2, which has 4 Si at 1.88 to 1.90 Å in the perfect crystal.", "largest_force_eV_per_Å": 0.01, "triplet_above_the_closed_shell_at_this_structure_and_k_point_eV": 0.17, "nearest_and_most_shifted_atoms": {"columns": "atom, x, y and z (Å from the defect's middle), Bader charge (e), and initial-state shift (eV; C 1s, N 1s and Si 2p) from its own site in the perfect crystal, or for one of the defect's own atoms from its reference", "rows": ["N1 0.000 0.000 0.000 -1.96 -1.21", "C2 0.005 -1.057 0.802 -0.57 +2.86", "Si3 -0.001 -0.431 -1.680 +2.81 +0.66", "Si4 0.020 1.457 1.002 +2.81 +0.86", "C5 0.010 1.331 -2.196 -2.72 +0.24", "Si6 -1.691 -1.630 1.181 +2.75 +0.29", "Si7 1.704 -1.603 1.202 +2.75 +0.28", "C8 -1.555 2.190 0.414 -2.72 +0.33", "C9 1.586 2.203 0.414 -2.73 +0.33", "C10 1.527 -1.421 -2.101 -2.73 +0.44", "C11 -1.520 -1.431 -2.102 -2.73 +0.44", "Si12 -1.538 2.153 -1.488 +2.73 +0.33", "Si13 1.560 2.155 -1.490 +2.73 +0.34", "C14 0.013 1.195 2.879 -2.70 +0.78", "C15 -3.044 -0.572 0.451 -2.71 +0.59", "C16 3.060 -0.559 0.454 -2.71 +0.61", "C17 1.564 -3.285 0.434 -2.70 +0.51", "C18 -1.560 -1.478 3.027 -2.71 +0.48"]}, "references": {"N_C(+1)": "One N lies on a 4-fold site of C, with 4 Si at 1.91 to 1.92 Å. The site of C that holds N is of kind 1 of 2, which has 4 Si at 1.88 to 1.90 Å in the perfect crystal."}, "primitive_cell_Å": ["3.0779 0.0000 0.0000", "-1.5390 2.6655 0.0000", "0.0000 0.0000 10.0772"], "supercell_matrix": [[0, 4, 0], [2, -1, -1], [-5, -2, 0]], "nearest_image_Å": 12.3}, "run_times": ["r²SCAN relaxation in VASP, with core levels and a triplet's single point, 2 runs (160 to 161 atoms): 338 to 712 s each on 16 vCPUs (AMD EPYC).", "r²SCAN relaxation of the perfect cell in VASP, with core levels and Bader charges (160 atoms): 369 s on 16 vCPUs (AMD EPYC).", "r²SCAN single point in VASP, and its Bader charges in critic2, 3 runs (160 to 161 atoms): 187 to 254 s each on 16 vCPUs (AMD EPYC).", "r²SCAN single points without a core hole and with each, in VASP, from a semilocal warm-up, 4 runs (160 to 161 atoms): 234 to 1,068 s each on 16 vCPUs (AMD EPYC, Intel Xeon).", "HSE06 single point without a core hole, in VASP, from a semilocal warm-up, 3 runs (160 to 161 atoms): 651 to 729 s each on 16 vCPUs (AMD EPYC).", "HSE06 single point with a core hole, in VASP, from a semilocal warm-up, 7 runs (160 to 161 atoms): 397 to 755 s each on 16 vCPUs (AMD EPYC).", "PBEsol single points without a core hole and with each, in VASP, from a semilocal warm-up, 4 runs (160 to 161 atoms): 180 to 249 s each on 16 vCPUs (AMD EPYC).", "PBEsol single point without a core hole, in VASP, from a semilocal warm-up (160 atoms): 72 s on 16 vCPUs (AMD EPYC)."]}